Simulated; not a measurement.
{"formula": "C12H14Cl2N2Pd", "space_group": "P-1", "property": "orbital make-up of the electronic states", "method": {"name": "r²SCAN+rVV10, with Löwdin's projections of the states", "program": "our DFT code", "known_error": "In our tests on 61 crystals, our DFT code and VASP agreed within 0.05 eV on a centre and 1 point on a share nine times in ten, but another choice of orbitals often changes a share by 10 to 60% of itself, and typically moves a centre by 0.1 eV, or by 0.3 for an early metal's d and 0.7 for a metal's p."}, "notes": ["Our DFT code projects the states on free atoms' orbitals, made orthogonal by Löwdin's method, and our own script averages over energy, so counts and shares are approximate.", "A shell's centre is the mean energy of the middle 80% of its filled states, over all its element's atoms, and its marks are the means around their 10% and 90% points. Its count includes its share of the bonds, so a formally empty shell has one too.", "Energies are from the valence-band top, and states are counted down to −12 eV. A shell may have gaps between its marks, so its centre is a mean and needn't be a level. Weight in a distant band can pull a mark far out, and the centre too.", "The shares of the highest filled and the lowest empty state are means over any states that are degenerate with them. Those within 0.3 eV can differ, since a flatter band nearby can outweigh that state.", "The rest of the states lies in shells that aren't named, such as most elements' outer s, or in no orbital, as between the atoms. Most metals' empty p shells aren't projected on, so their neighbours' counts and shares take in part of that weight.", "The remaining notes are on the crystal's structure and ground state.", "In a crystal of molecules, the gap in r²SCAN+rVV10 was typically 35 to 45% narrower than by G₀W₀ in our tests."], "caution": "Some of these results are doubtful; see the notes after them.", "structure": {"cell": {"a": 8.262, "b": 8.604, "c": 10.048, "alpha": 90.49, "beta": 94.5, "gamma": 116.5}, "sites": [["N", "2i", 0.0065, 0.4969, 0.2562], ["N", "2i", 0.2869, 0.019, 0.699], ["H", "2i", 0.0295, 0.8625, 0.3953], ["H", "2i", 0.0398, 0.3297, 0.0458], ["H", "2i", 0.0577, 0.0073, 0.8877], ["H", "2i", 0.13, 0.4576, 0.5959], ["H", "2i", 0.2382, 0.5085, -0.0032], ["H", "2i", 0.2342, 0.1863, 0.9836], ["H", "2i", 0.2487, 0.3908, 0.1401], ["H", "2i", 0.2663, 0.9933, 0.2328], ["H", "2i", 0.2483, -0.0117, 0.9622], ["H", "2i", 0.3268, 0.7923, 0.0859], ["H", "2i", 0.3504, 0.9623, 0.5169], ["H", "2i", 0.3987, 0.4117, 0.8388], ["H", "2i", 0.4442, 0.4966, 0.3677], ["H", "2i", 0.4705, 0.7288, 0.5357], ["Pd", "2i", 0.1406, 0.7621, 0.7247], ["C", "2i", 0.0269, 0.3964, 0.6643], ["C", "2i", 0.0627, 0.7823, 0.3301], ["C", "2i", 0.1323, 0.5632, 0.1677], ["C", "2i", 0.167, 0.4415, 0.0816], ["C", "2i", 0.1926, 0.8535, 0.2395], ["C", "2i", 0.2045, 0.0779, 0.9135], ["C", "2i", 0.2272, 0.7427, 0.1585], ["C", "2i", 0.2982, 0.1399, 0.7902], ["C", "2i", 0.3685, 0.0672, 0.586], ["C", "2i", 0.3934, 0.3155, 0.7661], ["C", "2i", 0.4674, 0.2396, 0.5579], ["C", "2i", 0.479, 0.3665, 0.6498], ["Cl", "2i", 0.1156, 0.219, 0.3657], ["Cl", "2i", 0.4027, 0.7481, 0.8116]], "relaxed_in": "r²SCAN+rVV10", "starting_structure": "a measured one from the Crystallography Open Database"}, "values": {"filled_shells": {"N 2p": {"electrons_per_atom": 3.5, "centre_eV": -5.43, "lower_mark_eV": -10.6, "upper_mark_eV": -2.0}, "H 1s": {"electrons_per_atom": 0.7, "centre_eV": -5.58, "lower_mark_eV": -9.6, "upper_mark_eV": -3.4}, "Pd 4d": {"electrons_per_atom": 8.7, "centre_eV": -1.53, "lower_mark_eV": -4.6, "upper_mark_eV": -0.2}, "C 2p": {"electrons_per_atom": 2.8, "centre_eV": -5.03, "lower_mark_eV": -9.3, "upper_mark_eV": -1.6}, "Cl 3p": {"electrons_per_atom": 5.6, "centre_eV": -1.7, "lower_mark_eV": -3.7, "upper_mark_eV": -0.2}}, "shares_within_0.3_eV_of_the_valence_band_top_percent": {"Pd 4d": 51, "Cl 3p": 44, "C 2p": 2, "the rest": 2}, "shares_within_0.3_eV_of_the_conduction_band_bottom_percent": {"Pd 4d": 43, "Cl 3p": 25, "N 2p": 14, "C 2p": 5, "H 1s": 2, "the rest": 12}, "shares_of_the_highest_filled_state_percent": {"Pd 4d": 49, "Cl 3p": 48, "C 2p": 1, "the rest": 1}, "shares_of_the_lowest_empty_state_percent": {"Pd 4d": 43, "Cl 3p": 24, "N 2p": 13, "C 2p": 4, "H 1s": 2, "the rest": 13}}, "ground_state": {"method": "r²SCAN+rVV10", "program": "our DFT code", "energy_above_hull_meV_per_atom": 185, "magnetic_order": "none"}, "notes_on_the_results": {"notes": ["What a shell has below the lowest energy that is counted, as in the 2s bands of N, O and F, is left out, so its count can be short. That limit may run through a band here, so the marks and centres of N 2p may depend on it.", "The remaining notes are on the crystal's structure and ground state.", "Its volume ends 8% smaller and its cell's c ends 7% shorter than in the measured structure from which it began. The calculation leaves out thermal and zero-point expansion."]}, "run_times": {"this_property": ["Our DFT code, r²SCAN+rVV10 single point with density of states (62 atoms, 48 k-points, 384-point k-mesh for the density of states): 4.4 min on 16 vCPUs (Intel Xeon)."]}}